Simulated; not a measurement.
{"formula": "Sr3Ca7Pd4", "space_group": "C2/m", "property": "orbital make-up of the electronic states", "method": {"name": "r²SCAN, with Löwdin's projections of the states", "program": "our DFT code", "known_error": "In our tests on 61 crystals, our DFT code and VASP agreed within 0.05 eV on a centre and 1 point on a share nine times in ten, but another choice of orbitals often changes a share by 10 to 60% of itself, and typically moves a centre by 0.1 eV, or by 0.3 for an early metal's d and 0.7 for a metal's p."}, "notes": ["Our DFT code projects the states on free atoms' orbitals, made orthogonal by Löwdin's method, and our own script averages over energy, so counts and shares are approximate.", "A shell's centre is the mean energy of the middle 80% of its filled states, over all its element's atoms, and its marks are the means around their 10% and 90% points. Its count includes its share of the bonds, so a formally empty shell has one too.", "Energies are from the Fermi level, and states are counted down to −12 eV. A shell may have gaps between its marks, so its centre is a mean and needn't be a level. Weight in a distant band can pull a mark far out, and the centre too.", "Densities of states are of both spins, and are converged to about 5%, except beside narrow peaks and in dips. Those at the Fermi level are averaged over about 0.1 eV, so beside a steep edge they take in its tail.", "The rest of the states lies in shells that aren't named, such as most elements' outer s, or in no orbital, as between the atoms. Most metals' empty p shells aren't projected on, so their neighbours' counts and shares take in part of that weight.", "The empty d shells of Sr and Ca are projected on for the shares, and not for the counts.", "The d shells of Sr and Ca are wide enough to take in part of the neighbours' states, so their weight at the Fermi level can be too high."], "structure": {"cell": {"a": 18.83, "b": 4.545, "c": 11.978, "beta": 120.73}, "sites": [["Sr", "2a", 0, 0, 0], ["Sr", "4i", 0.3104, 0, 0.2915], ["Ca", "2c", 0, 0, 0.5], ["Ca", "4i", 0.1721, 0, 0.4227], ["Ca", "4i", 0.3178, 0, 0.9736], ["Ca", "4i", 0.4921, 0, 0.7367], ["Pd", "4i", 0.1129, 0, 0.8273], ["Pd", "4i", 0.3229, 0, 0.7229]], "relaxed_in": "r²SCAN", "starting_structure": "a calculated one from the Alexandria database"}, "values": {"filled_shells": {"Pd 4d": {"electrons_per_atom": 9.7, "centre_eV": -2.8, "lower_mark_eV": -3.0, "upper_mark_eV": -2.6}}, "states_at_the_fermi_level_per_eV_per_atom": 0.61, "mean_states_per_eV_per_atom_in_ranges_from_the_fermi_level": {"−1.5 to 0 eV": 0.49, "−0.3 to 0 eV": 0.54, "0 to 0.3 eV": 0.59, "0 to 1.5 eV": 0.95}, "shares_at_the_fermi_level_percent": {"Ca 3d": 42, "Sr 4d": 19, "Pd 4d": 4, "the rest": 34}, "states_at_the_fermi_level_per_eV_per_atom_of_its_element": {"Sr 4d": 0.55, "Ca 3d": 0.51, "Pd 4d": 0.094}}, "ground_state": {"method": "r²SCAN", "program": "our DFT code", "energy_above_hull_meV_per_atom": 82, "magnetic_order": "none"}, "notes_on_the_results": {"notes": ["Within 1.5 eV of the Fermi level the density of states, per eV and atom and averaged over about 0.1 eV, is highest (1.35) at the upper end of that range. Within 1.5 eV of the Fermi level it is lowest (0.35) at −1.25 eV."]}, "run_times": {"this_property": ["Our DFT code, r²SCAN single point with density of states, 2 runs (14 atoms, 9×9×9 k-mesh, 16×16×16 k-mesh for the density of states): 6.3 to 6.7 min each on 16 vCPUs (Intel Xeon).", "Of these, the runs added for the analysis of the shells (methods run: r²SCAN) used 1.8 vCPU-hours.", "Of these, the runs added for the analysis of the Fermi level (methods run: r²SCAN) used 1.7 vCPU-hours.", "A calculation may also rest on runs that weren't added for it."]}}